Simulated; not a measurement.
{"formula": "CdSiAs2", "space_group": "I-42d", "property": "infrared spectrum", "method": {"name": "r²SCAN, from the harmonic vibrations at Γ and the Born charges", "program": "dft", "known_error": "In our tests of r²SCAN on 200 measured infrared and Raman lines of 41 crystals, half of the frequencies were within 1.6% and nine in ten within 7%, soft ones worst, but no intensity was compared with a measurement."}, "notes": ["By symmetry, the optical modes are A1 + 3B1, seen in Raman spectra alone; 3B2 + 6E, seen in both Raman and infrared spectra; and 2A2, seen in neither.", "The lines are at their harmonic, transverse frequencies. Stability away from Γ wasn't calculated. Only some are described one by one, mostly the strongest. Intensities are areas, averaged over directions and for a mole of the formula as it's written. A relative one has the largest as 100. Brackets give the direction of the field that is absorbed. Only the main shares of the kinetic energy are given. A line with no motion named may still stretch bonds."], "values": {"infrared_active_lines": 9, "strongest_line_cm-1": 386, "its_intensity_km_per_mol": 454, "total_intensity_km_per_mol": 902, "highest_polar_longitudinal_frequency_cm-1": 399, "lines": [{"frequency_cm-1": 51, "symmetry": "E (⊥ c)", "relative_intensity": 0, "raman_active": true, "kinetic_energy": "Cd 64%, As 34%"}, {"frequency_cm-1": 116, "symmetry": "E (⊥ c)", "relative_intensity": 8, "raman_active": true, "kinetic_energy": "As 51%, Cd 33%, Si 16%"}, {"frequency_cm-1": 179, "symmetry": "E (⊥ c)", "relative_intensity": 17, "raman_active": true, "kinetic_energy": "As 59%, Cd 32%"}, {"frequency_cm-1": 193, "symmetry": "E (⊥ c)", "relative_intensity": 9, "raman_active": true, "kinetic_energy": "As 68%, Cd 32%"}, {"frequency_cm-1": 200, "symmetry": "B2 (∥ c)", "relative_intensity": 14, "raman_active": true, "kinetic_energy": "As 80%, Cd 18%"}, {"frequency_cm-1": 367, "symmetry": "B2 (∥ c)", "relative_intensity": 47, "raman_active": true, "kinetic_energy": "Si 70%, As 30%", "motion": "stretches Si–As"}, {"frequency_cm-1": 386, "symmetry": "E (⊥ c)", "relative_intensity": 100, "raman_active": true, "kinetic_energy": "Si 80%, As 20%", "motion": "stretches Si–As"}], "all_absorbing_lines_cm-1": [51, 83, 116, 179, 193, 200, 367, 367, 386], "their_relative_intensities": [0, 1, 8, 17, 9, 14, 47, 2, 100]}, "structure": {"cell": {"a": 5.918, "c": 10.934}, "sites": [["Cd", "4a", 0, 0, 0], ["Si", "4b", 0, 0, 0.5], ["As", "8d", 0.2905, 0.25, 0.125]], "relaxed_in": "r²SCAN", "starting_structure": "a calculated one from the Materials Project"}, "ground_state": {"method": "r²SCAN", "program": "dft", "energy_above_hull_meV_per_atom": 0, "magnetic_order": "none"}, "notes_on_the_results": {"notes": ["The Born charges, as means over directions and each element's atoms, are 2.18 for Cd, 2.02 for Si and −2.10 for As.", "The remaining notes are on the crystal's structure and ground state.", "At its size, the gap in r²SCAN is typically 20 to 40% too narrow, by our tests, and can be under half the real one."]}, "run_times": {"this_property": ["r²SCAN DFPT Γ-point phonons, permittivity and Born charges with their ground state (8 atoms, 147 k-points, 256-point k-mesh for the field's response in a reduced basis): 6.3 min on 16 vCPUs (Intel Xeon).", "r²SCAN DFPT permittivity and Born charges with their ground state (8 atoms, 432 k-points, 1,344-point k-mesh for the field's response in a reduced basis): 22 min on 16 vCPUs (Intel Xeon).", "Together these used 7.5 vCPU-hours."]}}